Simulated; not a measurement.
{"formula": "CaTaIr2Al", "space_group": "I-4m2", "property": "Mössbauer parameters", "of": {"nucleus": "193Ir"}, "method": {"name": "r²SCAN", "program": "dft", "known_error": "These runs use's own PAW data, which differ from the ground state's."}, "notes": ["Spin–orbit coupling is left out, which can move the gradients at and beside Ta and Ir. In our tests it moved some heavy elements' by next to nothing, and Bi's in Bi₂Se₃ by over half."], "values": {"sites": {"Ir": {"isomer_shift_mm_per_s": 2.32, "quadrupole_splitting_mm_per_s": -3.88, "Vzz_1e21_V_per_m2": -24.1, "asymmetry": 0.51, "Vzz_axis": "along c (towards a neighbouring Ir)"}}}, "structure": {"cell": {"a": 4.155, "c": 11.151}, "sites": [["Ca", "2a", 0, 0, 0], ["Ta", "2c", 0, 0.5, 0.25], ["Ir", "4e", 0, 0, 0.3835], ["Al", "2d", 0, 0.5, 0.75]], "relaxed_in": "r²SCAN", "starting_structure": "a calculated one from the Alexandria database"}, "ground_state": {"method": "r²SCAN", "program": "dft", "energy_above_hull_meV_per_atom": 5, "magnetic_order": "none"}, "notes_on_the_results": {"notes": ["The parameters are for atoms at rest. Velocities are for the γ ray of 73 keV. The splitting has the sign of eQVzz, for the ground level's tabulated quadrupole moment Q of +751 mb (Stone, IAEA, INDC(NDS)-0833, 2021).", "By Löwdin's projections in the DFT code, Ir's d orbitals hold 8.06 electrons, and dxy + dx²−y² − (dxz + dyz)/2 − dz² is +0.15, with z along the axis of Vzz. These counts move charge from anions to cations, so they compare only between sites with like neighbours, and to about 0.03 electron. A positive imbalance makes Vzz more positive, but uneven p orbitals, which aren't counted, often outweigh it.", "The isomer shift is against Ir metal, from the density at the nucleus by a straight line that is fitted to the measured shifts of 7 sites. So few sites make the known error itself unsure, and five of them are complex ions, which we calculated in salts of our own choice."]}, "run_times": {"this_property": ["r²SCAN single point with electric field gradients (5 atoms, 4,000 k-points): 4.7 min on 4 vCPUs (Intel Xeon).", "r²SCAN single point with electric field gradients on a coarser k-mesh as a check (5 atoms, 1,944 k-points): 16 s on 4 vCPUs (Intel Xeon).", "r²SCAN single point (5 atoms, 864 k-points): 14 s on 4 vCPUs (AMD EPYC).", "Together these used 21 vCPU-minutes."]}}